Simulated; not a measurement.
{"property": "how strain changes a hop's barrier", "host": "zircon-type ZrSiO4", "formula": "ZrSiO4", "defect": "an interstitial Au", "symbol": "Au_i", "method": "Plane-wave PAW DFT, in a supercell of 180 sites with one k-point away from Γ, Gaussian smearing of 0.01 eV and no symmetry, at 0 K and without vibrations, dispersion or spin–orbit coupling. The starts are the lowest form and the highest saddle of the lowest path for long-range travel that a search with elastic bands had found in r²SCAN, without strain and with an older build. r²SCAN relaxed the atoms to 0.005 eV/Å without strain, and to 0.01 at each strain of the series. The saddle, to twice those forces, came from a minimum-mode search that tested its curvature and order once but not its ends, and was mostly followed by relaxations across that mode and our own Newton steps along it. HSE06 and PBEsol each moved the atoms again, without strain. Each method has its own lattice and elastic constants, and its cutoff's middle is 570 eV in r²SCAN, 510 eV in HSE06 and 510 eV in PBEsol. Each relaxed cell was searched for lower electronic states. A strained one starts from the unstrained structure and magnetic order, so another form may come lower under strain. Dipoles come from the stress less the perfect supercell's, averaged over the defect's own symmetry. Charged formation energies have Kumagai and Oba's correction, with r²SCAN's static permittivity and its slope in the strain. Their dipoles take the band edge's own slope, in place of the program's estimated offset. A barrier is a plain difference of energies.", "known_error": "This kind missed its check against measurements. The main methods missed five measured migration volumes, all small, by 93% of their mean size on average. Only one was in a host with a gap, germanium, where r²SCAN has the right sign but over twice the size. No saddle's anisotropy was checked. A migration volume can depend on the supercell's size, mostly in oxides and Ge. In r²SCAN a larger supercell changed 13 of 77 migration volumes by over 10% and 0.5 Å³, with a median of 19% among those. Ten of them were among the 32 in oxides, and two among the five in Ge.", "definitions": "Strain and stress are positive in tension. The conventional cell's a lies along x and its b in the plane of x and y, and tensors are listed as xx, yy, zz, yz, xz and xy. The elastic dipole is minus the formation energy's slope in the strain, with the atoms' chemical potentials fixed. The relaxation volume is that energy's slope in the pressure, where 1 Å³ is 6.24 meV/GPa. It's the crystal's change of volume at a fixed number of sites. An atom's listed neighbours are only its nearest, and may leave out bonds that are over about a tenth longer. A charged defect's values depend on where its electrons go, and have the Fermi level tied to the valence band's top unless they name the conduction band. Where a strain splits either edge, dipoles and slopes take its mean. The barrier is the saddle's energy over the lowest form's, which needn't lie beside it, and leaves out the defect's formation. The migration dipole is the saddle's less the mean over the lowest form's orientations, and a positive migration volume means that pressure raises the barrier. Under biaxial strain the crystal is a film on the named plane with a free face, and under uniaxial stress a bar along the named direction with free sides, both by linear elasticity. Slopes are for the printed orientation under each equivalent plane or direction. The series takes at each sign the one that lowers the energy most, as if the defect could turn, and does so for the form and the saddle separately, so it gives the easiest copy of this hop, which needn't be enough for long-range travel. The barrier's slopes hold only while a strain splits the lowest form's orientations by less than kT.", "notes": ["Another path's top lay within 0.15 eV of this saddle, and could come lower under strain.", "This charge needn't be the stable one at a given Fermi level.", "Without strain, one such path runs only along one line, or any equivalent one, and the search found none as low that spreads further."], "host_crystal": {"space_group": "I4_1/amd", "a_b_c_Å": {"r²SCAN": [6.623, 6.623, 5.988], "HSE06": [6.616, 6.616, 5.966], "PBEsol": [6.616, 6.616, 5.976]}, "volume_per_atom_Å3": {"r²SCAN": 10.94, "HSE06": 10.88, "PBEsol": 10.9}, "bulk_modulus_GPa": {"r²SCAN": 223, "HSE06": 223, "PBEsol": 217}, "elastic_constants_in_r²SCAN_GPa": {"C11": 417, "C12": 66, "C13": 154, "C33": 480, "C44": 110, "C66": 49}, "band_gap_eV": {"r²SCAN": 5.24, "HSE06": 6.49, "PBEsol": 4.7}, "gap_under_pressure_meV_per_GPa": {"r²SCAN": 27.6, "HSE06": 27.5, "PBEsol": 25.8}}, "lowest_form": {"charge": -1, "net_spin_μB": 0, "structure_in_r²SCAN": {"point_group_within_0.1_Å": "1", "in_words": "One Au lies between the sites, with 1 Si at 2.25 Å, 5 O at 2.36 to 2.65 Å, 1 Zr at 2.53 Å and 2 Zr at 2.89 to 3.03 Å. One O lies between the sites, with 2 Si at 1.74 to 1.79 Å and 1 Zr at 2.31 Å. A site of O, which in the perfect crystal has 3 neighbours at a mean 2.01 Å, is empty, with 1 Si at 1.64 Å and 2 Zr at 2.27 to 2.35 Å from its middle. The host's other largest moves are O by 0.55 Å and O by 0.30 Å.", "nearest_atoms_Å": ["O -0.46 -1.32 -0.10", "Au 0.36 1.26 0.14", "Si -1.16 -0.17 1.00", "Si -1.05 -2.97 -0.44", "O -1.58 -2.13 -1.82", "Zr -1.17 -0.07 -1.92", "Zr 2.39 -0.12 -0.52", "O 0.04 3.55 0.58", "O 2.33 2.16 -0.87", "O 2.47 1.34 1.55", "O -1.30 2.26 -1.58", "O -1.33 1.19 2.17", "Zr 2.28 3.43 1.06"]}, "Bader_charges_and_volumes_in_r²SCAN": "Au -0.57 e and 19.6 Å³; O -1.58 e and 11.5 Å³; the perfect host's O -1.52 e and 13.3 Å³; the perfect host's Si +3.32 e and 2.8 Å³; the perfect host's Zr +2.77 e and 9.6 Å³", "elastic_dipole_eV": {"r²SCAN": [25.1, 17.4, 21.0, -2.5, 0.4, -1.1], "HSE06": [25.5, 17.6, 20.9, -2.4, 0.4, -1.0], "PBEsol": [22.8, 15.3, 18.6, -2.8, 0.4, -1.1]}, "relaxation_volume_Å3": {"r²SCAN": 15.2, "HSE06": 15.4, "PBEsol": 14.0}, "relaxation_volume_with_the_Fermi_level_at_the_conduction_band_Å3": {"r²SCAN": 10.8, "HSE06": 11.0, "PBEsol": 9.9}}, "saddle": {"charge": -1, "net_spin_μB": 0, "structure_in_r²SCAN": {"point_group_within_0.1_Å": "2", "in_words": "One Au lies between the sites, with 2 O at 2.35 Å, 2 Zr at 2.57 Å, 4 O at 2.59 to 2.67 Å, 2 Si at 2.61 to 2.62 Å and 2 Zr at 3.29 Å. One O has 1 Si at 1.65 Å and 1 Zr at 2.18 Å, and lies 0.61 Å from a site of O, which in the perfect crystal has 3 neighbours at a mean 2.01 Å. The host's other largest moves are O by 0.61 Å, O by 0.58 Å and O by 0.57 Å.", "nearest_atoms_Å": ["O 1.11 0.34 0.20", "Au -1.11 -0.34 -0.20", "Si 0.64 1.44 -0.94", "Zr 0.59 1.36 2.05", "O -3.33 0.34 -0.56", "Zr 0.59 -2.12 0.57", "Zr -2.81 -2.12 -0.94", "O -0.69 -2.54 -1.49", "O -1.54 -2.53 1.11", "Si -2.88 1.44 0.57", "O -0.61 1.50 -2.04", "O -1.62 1.50 1.67", "Zr -2.82 1.36 -2.42"]}, "Bader_charges_and_volumes_in_r²SCAN": "Au -0.41 e and 19.5 Å³; O -1.47 e and 11.7 Å³", "elastic_dipole_eV": {"r²SCAN": [19.9, 30.0, 18.9, 0.0, 0.9, 0.0], "HSE06": [19.6, 33.1, 19.1, 0.0, 0.6, 0.0], "PBEsol": [18.9, 22.7, 16.5, 0.0, 1.1, 0.0]}, "relaxation_volume_Å3": {"r²SCAN": 17.0, "HSE06": 17.9, "PBEsol": 14.7}, "relaxation_volume_with_the_Fermi_level_at_the_conduction_band_Å3": {"r²SCAN": 12.6, "HSE06": 13.5, "PBEsol": 10.5}}, "hop": {"largest_moves_between_its_ends": "Au by (0.2, 0.3, -1.5) Å", "barrier_eV": {"r²SCAN": 0.3, "HSE06": 0.4, "PBEsol": 0.36}, "migration_dipole_eV": {"r²SCAN": [-1.3, 8.8, -2.1, 0.0, 0.9, 0.0], "HSE06": [-1.9, 11.6, -1.9, 0.0, 0.6, 0.0], "PBEsol": [-0.1, 3.6, -2.1, 0.0, 1.1, 0.0]}, "migration_volume_Å3": {"r²SCAN": 1.8, "HSE06": 2.5, "PBEsol": 0.7}, "slopes_of_the_barrier": {"meV_per_%_of_biaxial_strain": {"(0 0 1)": {"r²SCAN": -88, "HSE06": -108, "PBEsol": -49}}, "meV_per_%_of_strain_under_uniaxial_stress": {"[1 0 0]": {"r²SCAN": 10, "HSE06": 19, "PBEsol": -3}, "[0 1 0]": {"r²SCAN": -95, "HSE06": -122, "PBEsol": -43}}}, "classical_rates_with_an_assumed_prefactor_of_1e13_per_s": {"at_400_°C": {"log10_of_hops_per_s": {"r²SCAN": 10.7, "HSE06": 10.0, "PBEsol": 10.3}, "factor_at_1_GPa_of_pressure": {"r²SCAN": 0.82, "HSE06": 0.77, "PBEsol": 0.93}, "range_of_the_methods_in_decades": 0.7}}}, "agreement_of_the_methods": "Each of the defect's volumes and slopes has 3 methods. Of the 8 that aren't close to zero, they differ on the sign of 1 (the uniaxial slope for the barrier on [1 0 0]), and their range is a median 38% of the largest size.", "series_in_r²SCAN": {"hydrostatic_pressure": {"volume_change_%": [-1.5, 0.0, 1.5], "pressure_GPa": [3.48, 0.0, -3.21], "lowest_form": {"mean_distance_from_Au_to_its_1_nearest_Si_Å": [2.244, 2.255, 2.266]}, "saddle": {"mean_distance_from_Au_to_its_4_nearest_O_Å": [2.47, 2.47, 2.471]}, "barrier_eV": [0.336, 0.301, 0.26]}, "biaxial_strain_on_(0 0 1)": {"strain_%": [-2.0, -1.0, 0.0, 1.0, 2.0], "stress_GPa": [-8.51, -4.05, 0.0, 3.64, 6.89], "volume_change_per_unit_strain": 1.36, "lowest_form": {"mean_distance_from_Au_to_its_1_nearest_Si_Å": [2.234, 2.244, 2.255, 2.266, 2.279]}, "saddle": {"mean_distance_from_Au_to_its_4_nearest_O_Å": [2.465, 2.468, 2.47, 2.473, 2.478]}, "barrier_eV": [0.439, 0.379, 0.301, 0.203, 0.087]}, "uniaxial_stress_along_[1 0 0]_unless_another_is_named": {"strain_%": [-1.0, 0.0, 1.0], "stress_GPa": [-3.81, 0.0, 3.53], "volume_change_per_unit_strain": 0.65, "lowest_form": {"direction": ["[0 1 0]", null, "[1 0 0]"], "mean_distance_from_Au_to_its_1_nearest_Si_Å": [2.251, 2.255, 2.262]}, "saddle": {"direction": ["[1 0 0]", null, "[0 1 0]"], "mean_distance_from_Au_to_its_4_nearest_O_Å": [2.468, 2.47, 2.47]}, "barrier_eV": [0.33, 0.301, 0.23]}}, "run_times": ["r²SCAN relaxation and search for lower states of the perfect supercell, in the DFT code (180 atoms): 416 s on 8 vCPUs (AMD EPYC).", "r²SCAN relaxation and search for lower states, in the DFT code (181 atoms): 573 s on 8 vCPUs (AMD EPYC 9755).", "r²SCAN relaxations and searches for lower states under strain of the perfect supercell, in the DFT code, 4 runs (180 atoms): 612 to 976 s each on 8 vCPUs (AMD EPYC).", "r²SCAN relaxations and searches for lower states under strain, in the DFT code (181 atoms): 3,093 s on 8 vCPUs (AMD EPYC 9755).", "r²SCAN saddle search and search for lower states, in the DFT code (181 atoms): 1,510 s on 8 vCPUs (AMD EPYC 9755).", "r²SCAN saddle searches and searches for lower states under strain, in the DFT code (181 atoms): 3,463 s on 8 vCPUs (AMD EPYC 9755).", "HSE06 relaxation and search for lower states of the perfect supercell, in the DFT code (180 atoms): 40 s on one H100.", "HSE06 relaxation and search for lower states, in the DFT code (181 atoms): 36 s on one H100.", "HSE06 saddle search and search for lower states, in the DFT code (181 atoms): 42 s on one H100.", "PBEsol relaxation and search for lower states of the perfect supercell, in the DFT code (180 atoms): 130 s on 8 vCPUs (AMD EPYC).", "PBEsol relaxation and search for lower states, in the DFT code (181 atoms): 183 s on 8 vCPUs (AMD EPYC 9755).", "PBEsol saddle search and search for lower states, in the DFT code (181 atoms): 225 s on 8 vCPUs (AMD EPYC 9755)."]}